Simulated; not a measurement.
{"material": "Im-3m Mo(110) on Fddd TiSi₂(001)", "family": "joints between two conductors", "design": {"substrate": "TiSi2", "film": "Mo", "fit": 1}, "method": "One abrupt interface between two stoichiometric slabs in vacuum, at 0 K, with the film strained to the substrate. Indices are on the axes of each space group's standard setting. Each crystal was relaxed beforehand in r²SCAN+rVV10 in VASP. The learned potential PET-MAD ranked its faces and endings, and with D3 chose the arrangement, and but for magnetic metals and some other magnets set the film's thinning and inner displacements and each slab's far face, which DFT holds as they are. r²SCAN+rVV10 in our DFT code (PAW, 480 eV, dipole correction) relaxed up to 6 Å on each side of the interface, and the same atoms of each slab alone, for up to three pairs of endings. The values are those of the pair with the highest work of separation less the cost of its two cuts, which is the potential's less what the bare slabs gain in DFT.", "check_against_measurements": {"summary": "The works were compared with published values for 30 pairs. The 6 pairs of solid elements, whose values rest on estimated surface energies, were 0.27 J/m² off (root mean square), but the 24 of a metal on a carbide, nitride or boride, mostly measured as liquid drops and then raised by 28% (the median by which the solid metals' calculated surface energies exceed their liquids' measured surface tensions), were 1.3 J/m² too high on average, and their differences hardly beat predicting none (1.15 against 1.26 J/m²). The work functions of 41 faces, nearly all of elements, were 0.31 eV off, and 0.11 eV too low on average. Works between other compounds, and the distance, are unchecked. About a fifth of the library was added after this comparison: most of its magnets, ordered alloys and semimetals, every crystal of over 24 atoms, and those with Pr, Nd or a noble gas.", "properties": {"work of separation": {"bar": "missed, with an error in a change of 1.18 J/m², against a bar of 0.45 and 1.44 for predicting no change", "least_change_taken_as_resolved": "1.45 J/m²"}, "contact potential": {"bar": "missed, with an error in a change of 0.41 eV, against a bar of 0.30 and 0.82 for predicting no change", "least_change_taken_as_resolved": "0.45 eV"}}}, "warnings": ["Nothing tests how far the two crystals would react in time, or whether this interface could be grown. Other faces, endings or oxygen contents can give very different values."], "substrate": {"formula": "TiSi2", "space_group": "Fddd", "lattice_lengths_A": [4.777, 8.226, 8.508], "face": "(001)", "cells_in_the_ending": 1, "outer_planes_before_relaxing": "TiSi₂, TiSi₂ at 2.1 Å", "on_the_relaxed_bare_face": "each element's outermost atom lies at a depth of 0.0 Å for Ti and 0.0 Å for Si", "bare_work_function_eV": 3.63}, "film": {"formula": "Mo", "space_group": "Im-3m", "lattice_lengths_A": [3.149, 3.149, 3.149], "face": "(110)", "cells_in_the_ending": 1, "outer_planes_before_relaxing": "Mo, Mo at 2.2 Å", "note": "The lattice lengths are the unstrained crystal's, and the bare levels the strained film's.", "bare_work_function_eV": 4.61}, "fit": "11 cells of Mo(110) on 4 of TiSi₂(001), with [1-15] along [3-10], in 78.6 Å² and 138 atoms; the film is strained by +4.0% and −2.0% in the plane and −0.9% along its normal", "values": {"work_of_separation_J_per_m2": 4.67, "shortest_distance_across_A": 2.43, "contact_potential_eV": 0.98}, "standard_errors": {}, "definitions": {"work_of_separation_J_per_m2": "The energy to part the interface into two relaxed slabs, with the film still strained.", "shortest_distance_across_A": "The shortest distance between an atom of the substrate and one of the film.", "contact_potential_eV": "The film's work function less the substrate's, on the bare faces that join."}, "search": ["the learned potential PET-MAD, with D3's dispersion, relaxed 32 placings, and has a work of separation of 4.86 J/m² for this one", "TiSi₂ ends, before relaxing and in one cell of its face, in TiSi₂, TiSi₂ at 2.1 Å"], "other_endings": [], "bonding": "shortest distance across 2.43 Å (Mo–Si, the film's atom first); contacts within 1.17 times their covalent radii and 0.7 Å of both atoms' shortest: Mo–Si 28.0 per nm² at 2.43–3.04 Å, Mo–Ti 10.2 per nm² at 2.52–3.08 Å", "structure": {"cell_A": [[-0.042, 8.262, 0.0], [-9.513, 0.0, 0.0], [0.0, 0.0, 38.4]], "symbols": "Ti Si Si Ti Si Si Ti Si Si Ti Si Si Ti Si Si Ti Si Si Ti Si Si Ti Si Si Ti Si Si Ti Si Si Ti Si Si Ti Si Si Ti Si Si Ti Si Si Ti Si Si Ti Si Si Ti Si Si Ti Si Si Ti Si Si Ti Si Si Ti Si Si Ti Si Si Ti Si Si Ti Si Si Mo Mo Mo Mo Mo Mo Mo Mo Mo Mo Mo Mo Mo Mo Mo Mo Mo Mo Mo Mo Mo Mo Mo Mo Mo Mo Mo Mo Mo Mo Mo Mo Mo Mo Mo Mo Mo Mo Mo Mo Mo Mo Mo Mo Mo Mo Mo Mo Mo Mo Mo Mo Mo Mo Mo Mo Mo Mo Mo Mo Mo Mo Mo Mo Mo Mo", "substrate_atoms": 72, "positions_from_the_learned_potential_A": [[-2.4, 4.13, 7.36], [-4.77, 5.62, 7.38], [-2.42, 6.77, 7.38], [-4.78, 4.13, 9.46], [-4.82, 6.88, 9.49], [-2.38, 5.51, 9.49], [-3.6, 6.2, 11.6], [-1.2, 7.6, 11.6], [-6.0, 4.79, 11.6], [-1.24, 6.2, 13.69], [-3.63, 4.8, 13.71], [-3.59, 7.61, 13.72], [-2.38, 4.16, 15.82], [-4.76, 5.53, 15.82], [-2.47, 6.88, 15.83], [-2.46, 0.16, 17.91], [-4.72, 6.77, 18.1], [-2.42, 5.52, 18.08], [-0.05, 8.26, 7.36], [-2.38, 1.49, 7.38], [-0.02, 2.64, 7.38], [-2.42, 8.26, 9.46], [-2.42, 2.75, 9.49], [-9.49, 1.38, 9.49], [-1.2, 2.07, 11.6], [-8.32, 3.47, 11.6], [-3.6, 0.66, 11.6], [-8.32, 2.06, 13.69], [-1.25, 0.67, 13.69], [-1.17, 3.47, 13.69], [-9.51, 0.0, 15.75], [-2.35, 1.44, 15.8], [-0.04, 2.71, 15.79], [-0.02, 4.13, 17.89], [-2.21, 2.84, 17.98], [-9.25, 1.32, 17.84], [-7.16, 4.13, 7.36], [-9.53, 5.62, 7.38], [-7.18, 6.77, 7.38], [-0.02, 4.13, 9.46], [-0.06, 6.88, 9.49], [-7.13, 5.51, 9.49], [-8.36, 6.2, 11.6], [-5.96, 7.6, 11.6], [-1.24, 4.79, 11.6], [-5.97, 6.19, 13.69], [-8.38, 4.79, 13.69], [-8.3, 7.59, 13.69], [-7.17, 4.11, 15.82], [-9.52, 5.56, 15.78], [-7.21, 6.82, 15.8], [-7.1, 8.11, 17.91], [-0.31, 6.94, 17.84], [-7.34, 5.42, 17.98], [-4.8, 8.26, 7.36], [-7.13, 1.49, 7.38], [-4.78, 2.64, 7.38], [-7.18, 8.26, 9.46], [-7.18, 2.75, 9.49], [-4.74, 1.38, 9.49], [-5.96, 2.07, 11.6], [-3.56, 3.47, 11.6], [-8.35, 0.66, 11.6], [-3.58, 2.07, 13.69], [-5.96, 0.65, 13.72], [-5.92, 3.46, 13.71], [-4.75, 0.0, 15.91], [-7.08, 1.39, 15.83], [-4.79, 2.74, 15.82], [-4.77, 4.13, 17.92], [-7.14, 2.75, 18.08], [-4.84, 1.49, 18.1], [-3.49, 3.77, 31.04], [-3.92, 5.26, 28.96], [-3.49, 3.76, 26.73], [-3.92, 5.26, 24.55], [-3.5, 3.74, 22.35], [-3.89, 5.26, 20.23], [-5.2, 1.51, 31.04], [-5.64, 3.01, 28.96], [-5.21, 1.51, 26.73], [-5.65, 3.01, 24.55], [-5.23, 1.5, 22.36], [-5.68, 3.02, 20.23], [-0.89, 3.01, 31.04], [-1.33, 4.51, 28.96], [-0.89, 3.01, 26.73], [-1.32, 4.51, 24.54], [-0.91, 2.99, 22.34], [-1.33, 4.47, 20.23], [-2.61, 0.76, 31.04], [-3.04, 2.26, 28.96], [-2.61, 0.76, 26.73], [-3.05, 2.25, 24.55], [-2.6, 0.73, 22.34], [-3.19, 2.17, 20.12], [-4.37, 6.77, 31.04], [-4.76, 0.01, 28.96], [-4.37, 6.77, 26.73], [-4.76, 0.01, 24.56], [-4.33, 6.78, 22.36], [-4.76, 0.0, 20.2], [-7.8, 2.26, 31.04], [-8.24, 3.76, 28.96], [-7.8, 2.26, 26.73], [-8.25, 3.77, 24.54], [-7.85, 2.25, 22.34], [-8.24, 3.8, 20.23], [-0.01, 0.01, 31.04], [-0.45, 1.51, 28.96], [-0.01, 0.01, 26.73], [-0.45, 1.5, 24.54], [-0.0, 0.01, 22.27], [-0.61, 1.57, 20.09], [-1.77, 6.02, 31.04], [-2.21, 7.52, 28.96], [-1.77, 6.02, 26.73], [-2.19, 7.52, 24.54], [-1.72, 6.02, 22.34], [-2.13, 7.37, 20.14], [-6.96, 7.52, 31.04], [-7.36, 0.76, 28.96], [-6.97, 7.52, 26.73], [-7.38, 0.76, 24.54], [-6.96, 7.54, 22.34], [-7.44, 0.9, 20.13], [-8.68, 5.27, 31.04], [-9.12, 6.77, 28.96], [-8.68, 5.27, 26.73], [-9.12, 6.77, 24.54], [-8.65, 5.29, 22.34], [-8.95, 6.71, 20.09], [-6.08, 4.52, 31.04], [-6.52, 6.02, 28.96], [-6.09, 4.52, 26.73], [-6.52, 6.03, 24.55], [-6.07, 4.53, 22.35], [-6.38, 6.11, 20.12]], "relaxed_positions_A": [[-2.4, 4.13, 7.36], [-4.77, 5.62, 7.38], [-2.42, 6.77, 7.38], [-4.78, 4.13, 9.46], [-4.82, 6.88, 9.49], [-2.38, 5.51, 9.49], [-3.6, 6.2, 11.6], [-1.2, 7.6, 11.6], [-6.0, 4.79, 11.6], [-1.24, 6.2, 13.71], [-3.63, 4.79, 13.72], [-3.59, 7.61, 13.74], [-2.39, 4.16, 15.85], [-4.77, 5.54, 15.85], [-2.46, 6.88, 15.87], [-2.43, 0.15, 17.97], [-4.76, 6.76, 18.15], [-2.4, 5.52, 18.11], [-0.05, 8.26, 7.36], [-2.38, 1.49, 7.38], [-0.02, 2.64, 7.38], [-2.42, 8.26, 9.46], [-2.42, 2.75, 9.49], [-9.49, 1.38, 9.49], [-1.2, 2.07, 11.6], [-8.32, 3.47, 11.6], [-3.6, 0.66, 11.6], [-8.32, 2.06, 13.71], [-1.25, 0.67, 13.7], [-1.18, 3.47, 13.71], [-9.51, 0.0, 15.77], [-2.35, 1.45, 15.83], [-0.03, 2.71, 15.82], [-0.02, 4.13, 17.94], [-2.26, 2.87, 18.02], [-9.32, 1.31, 17.87], [-7.16, 4.13, 7.36], [-9.53, 5.62, 7.38], [-7.18, 6.77, 7.38], [-0.02, 4.13, 9.46], [-0.06, 6.88, 9.49], [-7.13, 5.51, 9.49], [-8.36, 6.2, 11.6], [-5.96, 7.6, 11.6], [-1.24, 4.79, 11.6], [-5.98, 6.19, 13.71], [-8.37, 4.79, 13.71], [-8.31, 7.59, 13.7], [-7.17, 4.1, 15.85], [-9.53, 5.55, 15.82], [-7.21, 6.82, 15.83], [-7.13, 8.11, 17.97], [-0.24, 6.96, 17.87], [-7.29, 5.4, 18.01], [-4.8, 8.26, 7.36], [-7.13, 1.49, 7.38], [-4.78, 2.64, 7.38], [-7.18, 8.26, 9.46], [-7.18, 2.75, 9.49], [-4.74, 1.38, 9.49], [-5.96, 2.07, 11.6], [-3.56, 3.47, 11.6], [-8.35, 0.66, 11.6], [-3.58, 2.07, 13.71], [-5.97, 0.65, 13.74], [-5.92, 3.47, 13.72], [-4.76, 0.0, 15.95], [-7.1, 1.39, 15.87], [-4.79, 2.72, 15.85], [-4.78, 4.13, 17.95], [-7.16, 2.74, 18.11], [-4.8, 1.5, 18.15], [-3.48, 3.76, 31.12], [-3.92, 5.26, 29.04], [-3.48, 3.76, 26.81], [-3.92, 5.26, 24.61], [-3.49, 3.74, 22.43], [-3.9, 5.28, 20.27], [-5.2, 1.5, 31.12], [-5.64, 3.0, 29.04], [-5.2, 1.5, 26.81], [-5.65, 3.01, 24.61], [-5.22, 1.5, 22.43], [-5.66, 2.99, 20.27], [-0.88, 3.01, 31.12], [-1.32, 4.51, 29.04], [-0.88, 3.01, 26.81], [-1.32, 4.5, 24.61], [-0.9, 3.0, 22.43], [-1.33, 4.45, 20.26], [-2.6, 0.75, 31.12], [-3.04, 2.25, 29.04], [-2.6, 0.75, 26.81], [-3.05, 2.25, 24.61], [-2.6, 0.73, 22.41], [-3.16, 2.16, 20.18], [-4.36, 6.76, 31.12], [-4.76, -0.0, 29.04], [-4.36, 6.76, 26.81], [-4.76, 0.0, 24.61], [-4.34, 6.76, 22.43], [-4.76, 0.0, 20.23], [-7.8, 2.26, 31.12], [-8.23, 3.75, 29.04], [-7.8, 2.25, 26.81], [-8.24, 3.76, 24.61], [-7.83, 2.26, 22.41], [-8.23, 3.81, 20.26], [-0.0, 0.0, 31.12], [-0.44, 1.5, 29.04], [-0.0, 0.0, 26.81], [-0.45, 1.5, 24.61], [-0.0, 0.0, 22.38], [-0.57, 1.55, 20.16], [-1.76, 6.01, 31.12], [-2.2, 7.51, 29.04], [-1.76, 6.01, 26.81], [-2.2, 7.51, 24.61], [-1.73, 6.01, 22.41], [-2.1, 7.37, 20.23], [-6.96, 7.51, 31.12], [-7.35, 0.75, 29.04], [-6.96, 7.51, 26.81], [-7.37, 0.75, 24.61], [-6.96, 7.53, 22.41], [-7.46, 0.89, 20.23], [-8.68, 5.26, 31.12], [-9.11, 6.76, 29.04], [-8.68, 5.26, 26.81], [-9.11, 6.77, 24.61], [-8.66, 5.27, 22.43], [-8.99, 6.71, 20.16], [-6.08, 4.51, 31.12], [-6.52, 6.01, 29.04], [-6.08, 4.51, 26.81], [-6.51, 6.02, 24.61], [-6.07, 4.53, 22.43], [-6.4, 6.1, 20.18]], "largest_force_eV_per_A": 0.049}, "run_times": ["structure search with the learned potential PET-MAD and D3 (138 atoms): 152 s on 16 vCPUs (AMD EPYC).", "r²SCAN+rVV10 relaxation of a slab in our DFT code, 3 runs (66 to 138 atoms): 18 to 270 s each on 16 vCPUs (AMD EPYC, Intel Xeon).", "r²SCAN+rVV10 single point of a slab in our DFT code, 3 runs (66 to 138 atoms): 23 to 205 s each on 16 vCPUs (AMD EPYC)."]}